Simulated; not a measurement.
{"formula": "RbVO2(SO4)", "space_group": "P2_12_12_1", "property": "Raman spectrum", "method": {"name": "harmonic modes at Γ, from force constants, Born charges and Raman tensors by perturbation theory in r²SCAN, with Placzek's formula for a powder's areas at 532 nm and 300 K, off resonance", "program": "The DFT code, with our own scripts for the modes, their symmetries and their areas", "known_error": "In our tests on 40 insulators, half of 110 measured Raman lines were met within 1.4%, and nine in ten within 7%; the line of largest area was the one that is measured strongest in 8 of 10 crystals (whose spectra we took from memory), and no efficiency was set against a measured one."}, "notes": ["Strongest means of largest area. Widths aren't calculated, and a narrow line may stand taller.", "Only a few kinds of bond are examined in naming a mode's motion, so it may also stretch others.", "Polar modes are given at their transverse frequencies, with only the Raman area that is scattered within about 15 cm⁻¹ of those. Their longitudinal and oblique waves scatter at other frequencies, and are left out of the lines, the total and the shares.", "Stability away from Γ wasn't calculated.", "The remaining notes are on the crystal's structure and ground state.", "The gap in r²SCAN is typically 20 to 30% too narrow, by our tests."], "caution": "Some of these results are doubtful; see the notes after them.", "structure": {"cell": {"a": 5.52, "b": 8.927, "c": 10.956}, "sites": [["Rb", "4a", -0.0065, 0.1887, 0.3481], ["V", "4a", 0.0391, 0.1517, 0.9433], ["S", "4a", 0.0193, 0.5487, 0.7849], ["O", "4a", 0.047, 0.3891, 0.8029], ["O", "4a", 0.0335, 0.6387, 0.894], ["O", "4a", 0.0401, 0.9996, 0.0181], ["O", "4a", 0.1763, 0.7625, 0.4836], ["O", "4a", 0.2024, 0.6028, 0.6893], ["O", "4a", 0.2107, 0.0823, 0.7872]], "relaxed_in": "r²SCAN", "starting_structure": "a calculated one from the Materials Project"}, "values": {"lines_allowed_by_symmetry": 105, "strongest_line_cm-1": 209, "strongest_line_percent_of_area": 24, "strongest_line_efficiency_1e-9_per_cm_per_sr": 1100, "total_efficiency_1e-9_per_cm_per_sr": 4400, "lines": [{"frequency_cm-1": 28, "symmetry": "B2", "area_percent_of_strongest": null, "kinetic_energy_and_motion": "O 56%, Rb 18%, V 16%"}, {"frequency_cm-1": 31, "symmetry": "A", "area_percent_of_strongest": null, "kinetic_energy_and_motion": "O 51%, Rb 21%, V 21%"}, {"frequency_cm-1": 40, "symmetry": "A", "area_percent_of_strongest": null, "kinetic_energy_and_motion": "O 59%, Rb 29%"}, {"frequency_cm-1": 48, "symmetry": "A", "area_percent_of_strongest": null, "kinetic_energy_and_motion": "Rb 49%, O 33%"}, {"frequency_cm-1": 51, "symmetry": "B2", "area_percent_of_strongest": "<1", "kinetic_energy_and_motion": "Rb 40%, O 38%, V 17%"}, {"frequency_cm-1": 54, "symmetry": "B1", "area_percent_of_strongest": "<1", "kinetic_energy_and_motion": "O 34%, V 32%, Rb 30%"}, {"frequency_cm-1": 56, "symmetry": "B1", "area_percent_of_strongest": "<1", "kinetic_energy_and_motion": "Rb 74%, O 16%"}, {"frequency_cm-1": 61, "symmetry": "B2", "area_percent_of_strongest": "<1", "kinetic_energy_and_motion": "Rb 85%"}, {"frequency_cm-1": 65, "symmetry": "B3", "area_percent_of_strongest": "<1", "kinetic_energy_and_motion": "Rb 39%, O 37%, V 22%"}, {"frequency_cm-1": 73, "symmetry": "B1", "area_percent_of_strongest": "<1", "kinetic_energy_and_motion": "O 40%, Rb 36%, V 21%"}, {"frequency_cm-1": 74, "symmetry": "B3", "area_percent_of_strongest": "<1", "kinetic_energy_and_motion": "Rb 88%"}, {"frequency_cm-1": 74, "symmetry": "A", "area_percent_of_strongest": 3, "kinetic_energy_and_motion": "Rb 65%, O 31%"}, {"frequency_cm-1": 77, "symmetry": "A", "area_percent_of_strongest": 1, "kinetic_energy_and_motion": "Rb 84%"}, {"frequency_cm-1": 81, "symmetry": "B3", "area_percent_of_strongest": "<1", "kinetic_energy_and_motion": "Rb 93%"}, {"frequency_cm-1": 84, "symmetry": "B2", "area_percent_of_strongest": "<1", "kinetic_energy_and_motion": "Rb 70%, O 21%"}, {"frequency_cm-1": 88, "symmetry": "B1", "area_percent_of_strongest": "<1", "kinetic_energy_and_motion": "Rb 89%"}, {"frequency_cm-1": 93, "symmetry": "A", "area_percent_of_strongest": "<1", "kinetic_energy_and_motion": "O 56%, Rb 28%"}, {"frequency_cm-1": 98, "symmetry": "B2", "area_percent_of_strongest": "<1", "kinetic_energy_and_motion": "O 63%, S 26%"}, {"frequency_cm-1": 98, "symmetry": "B3", "area_percent_of_strongest": "<1", "kinetic_energy_and_motion": "O 46%, Rb 38%, S 15%"}, {"frequency_cm-1": 100, "symmetry": "A", "area_percent_of_strongest": 2, "kinetic_energy_and_motion": "O 52%, V 22%, Rb 17%"}, {"frequency_cm-1": 104, "symmetry": "B3", "area_percent_of_strongest": 1, "kinetic_energy_and_motion": "O 59%, V 20%"}, {"frequency_cm-1": 106, "symmetry": "B2", "area_percent_of_strongest": "<1", "kinetic_energy_and_motion": "Rb 38%, O 36%"}, {"frequency_cm-1": 106, "symmetry": "B1", "area_percent_of_strongest": "<1", "kinetic_energy_and_motion": "O 49%, Rb 29%, S 22%"}, {"frequency_cm-1": 111, "symmetry": "A", "area_percent_of_strongest": 2, "kinetic_energy_and_motion": "O 68%, S 20%"}, {"frequency_cm-1": 120, "symmetry": "B1", "area_percent_of_strongest": "<1", "kinetic_energy_and_motion": "O 78%"}, {"frequency_cm-1": 129, "symmetry": "B3", "area_percent_of_strongest": "<1", "kinetic_energy_and_motion": "O 91%"}, {"frequency_cm-1": 130, "symmetry": "B1", "area_percent_of_strongest": "<1", "kinetic_energy_and_motion": "O 81%, S 17%"}, {"frequency_cm-1": 133, "symmetry": "B2", "area_percent_of_strongest": "<1", "kinetic_energy_and_motion": "O 91%"}, {"frequency_cm-1": 134, "symmetry": "B3", "area_percent_of_strongest": "<1", "kinetic_energy_and_motion": "O 82%, S 16%"}, {"frequency_cm-1": 154, "symmetry": "B1", "area_percent_of_strongest": "<1", "kinetic_energy_and_motion": "O 95%"}, {"frequency_cm-1": 157, "symmetry": "B3", "area_percent_of_strongest": "<1", "kinetic_energy_and_motion": "O 95%"}, {"frequency_cm-1": 158, "symmetry": "B2", "area_percent_of_strongest": "<1", "kinetic_energy_and_motion": "O 90%"}, {"frequency_cm-1": 163, "symmetry": "A", "area_percent_of_strongest": 63, "kinetic_energy_and_motion": "O 85%"}, {"frequency_cm-1": 178, "symmetry": "A", "area_percent_of_strongest": 7, "kinetic_energy_and_motion": "O 84%"}, {"frequency_cm-1": 194, "symmetry": "B3", "area_percent_of_strongest": 2, "kinetic_energy_and_motion": "O 62%, V 22%, S 15%"}, {"frequency_cm-1": 209, "symmetry": "A", "area_percent_of_strongest": 100, "kinetic_energy_and_motion": "O 61%, V 35%"}, {"frequency_cm-1": 211, "symmetry": "B3", "area_percent_of_strongest": "<1", "kinetic_energy_and_motion": "O 67%, V 19%"}, {"frequency_cm-1": 233, "symmetry": "B2", "area_percent_of_strongest": 1, "kinetic_energy_and_motion": "O 88%"}, {"frequency_cm-1": 233, "symmetry": "B1", "area_percent_of_strongest": 2, "kinetic_energy_and_motion": "O 92%"}, {"frequency_cm-1": 248, "symmetry": "A", "area_percent_of_strongest": 11, "kinetic_energy_and_motion": "O 81%, V 17%"}, {"frequency_cm-1": 250, "symmetry": "B3", "area_percent_of_strongest": "<1", "kinetic_energy_and_motion": "O 77%, V 22%"}, {"frequency_cm-1": 252, "symmetry": "B2", "area_percent_of_strongest": "<1", "kinetic_energy_and_motion": "O 74%, V 21%"}, {"frequency_cm-1": 267, "symmetry": "B1", "area_percent_of_strongest": "<1", "kinetic_energy_and_motion": "O 78%"}, {"frequency_cm-1": 271, "symmetry": "B2", "area_percent_of_strongest": "<1", "kinetic_energy_and_motion": "O 87%"}, {"frequency_cm-1": 275, "symmetry": "A", "area_percent_of_strongest": 3, "kinetic_energy_and_motion": "O 76%"}, {"frequency_cm-1": 277, "symmetry": "B3", "area_percent_of_strongest": "<1", "kinetic_energy_and_motion": "O 72%, V 17%"}, {"frequency_cm-1": 283, "symmetry": "B2", "area_percent_of_strongest": "<1", "kinetic_energy_and_motion": "O 79%"}, {"frequency_cm-1": 283, "symmetry": "B1", "area_percent_of_strongest": "<1", "kinetic_energy_and_motion": "O 89%"}, {"frequency_cm-1": 299, "symmetry": "A", "area_percent_of_strongest": 5, "kinetic_energy_and_motion": "O 76%, V 16%"}, {"frequency_cm-1": 300, "symmetry": "B3", "area_percent_of_strongest": "<1", "kinetic_energy_and_motion": "O 83%"}, {"frequency_cm-1": 308, "symmetry": "B1", "area_percent_of_strongest": "<1", "kinetic_energy_and_motion": "O 79%"}, {"frequency_cm-1": 356, "symmetry": "B2", "area_percent_of_strongest": "<1", "kinetic_energy_and_motion": "O 87%"}, {"frequency_cm-1": 361, "symmetry": "B1", "area_percent_of_strongest": "<1", "kinetic_energy_and_motion": "O 91%"}, {"frequency_cm-1": 366, "symmetry": "A", "area_percent_of_strongest": 14, "kinetic_energy_and_motion": "O 86%"}, {"frequency_cm-1": 371, "symmetry": "B3", "area_percent_of_strongest": "<1", "kinetic_energy_and_motion": "O 86%"}, {"frequency_cm-1": 394, "symmetry": "B1", "area_percent_of_strongest": "<1", "kinetic_energy_and_motion": "O 50%, V 49%"}, {"frequency_cm-1": 403, "symmetry": "B1", "area_percent_of_strongest": "<1", "kinetic_energy_and_motion": "O 97%"}, {"frequency_cm-1": 405, "symmetry": "B3", "area_percent_of_strongest": "<1", "kinetic_energy_and_motion": "O 99%"}, {"frequency_cm-1": 411, "symmetry": "B2", "area_percent_of_strongest": "<1", "kinetic_energy_and_motion": "O 76%, V 24%"}, {"frequency_cm-1": 413, "symmetry": "B2", "area_percent_of_strongest": "<1", "kinetic_energy_and_motion": "O 85%"}, {"frequency_cm-1": 414, "symmetry": "A", "area_percent_of_strongest": "<1", "kinetic_energy_and_motion": "O 99%"}, {"frequency_cm-1": 434, "symmetry": "A", "area_percent_of_strongest": 1, "kinetic_energy_and_motion": "V 56%, O 44%"}, {"frequency_cm-1": 448, "symmetry": "B3", "area_percent_of_strongest": "<1", "kinetic_energy_and_motion": "V 51%, O 49%"}, {"frequency_cm-1": 500, "symmetry": "B1", "area_percent_of_strongest": "<1", "kinetic_energy_and_motion": "V 64%, O 33%"}, {"frequency_cm-1": 501, "symmetry": "B2", "area_percent_of_strongest": 2, "kinetic_energy_and_motion": "V 66%, O 31%"}, {"frequency_cm-1": 520, "symmetry": "B1", "area_percent_of_strongest": "<1", "kinetic_energy_and_motion": "O 79%, V 16%"}, {"frequency_cm-1": 529, "symmetry": "B3", "area_percent_of_strongest": "<1", "kinetic_energy_and_motion": "O 79%"}, {"frequency_cm-1": 535, "symmetry": "A", "area_percent_of_strongest": 38, "kinetic_energy_and_motion": "O 83%"}, {"frequency_cm-1": 537, "symmetry": "B2", "area_percent_of_strongest": "<1", "kinetic_energy_and_motion": "O 76%, V 19%"}, {"frequency_cm-1": 580, "symmetry": "B3", "area_percent_of_strongest": "<1", "kinetic_energy_and_motion": "O 74%, V 22%"}, {"frequency_cm-1": 580, "symmetry": "A", "area_percent_of_strongest": 100, "kinetic_energy_and_motion": "O 75%, V 24%"}, {"frequency_cm-1": 585, "symmetry": "B2", "area_percent_of_strongest": "<1", "kinetic_energy_and_motion": "O 78%, S 22%"}, {"frequency_cm-1": 585, "symmetry": "A", "area_percent_of_strongest": 4, "kinetic_energy_and_motion": "O 78%, S 21%"}, {"frequency_cm-1": 590, "symmetry": "B1", "area_percent_of_strongest": "<1", "kinetic_energy_and_motion": "O 82%, S 18%"}, {"frequency_cm-1": 593, "symmetry": "B3", "area_percent_of_strongest": "<1", "kinetic_energy_and_motion": "O 81%, S 16%"}, {"frequency_cm-1": 607, "symmetry": "B3", "area_percent_of_strongest": "<1", "kinetic_energy_and_motion": "O 83%, S 15%"}, {"frequency_cm-1": 607, "symmetry": "A", "area_percent_of_strongest": 1, "kinetic_energy_and_motion": "O 83%, S 16%"}, {"frequency_cm-1": 607, "symmetry": "B2", "area_percent_of_strongest": "<1", "kinetic_energy_and_motion": "O 83%"}, {"frequency_cm-1": 608, "symmetry": "B1", "area_percent_of_strongest": "<1", "kinetic_energy_and_motion": "O 83%"}, {"frequency_cm-1": 643, "symmetry": "B2", "area_percent_of_strongest": "<1", "kinetic_energy_and_motion": "O 77%, S 22%"}, {"frequency_cm-1": 643, "symmetry": "B1", "area_percent_of_strongest": "<1", "kinetic_energy_and_motion": "O 77%, S 23%"}, {"frequency_cm-1": 656, "symmetry": "A", "area_percent_of_strongest": 9, "kinetic_energy_and_motion": "O 80%, S 19%"}, {"frequency_cm-1": 682, "symmetry": "B3", "area_percent_of_strongest": "<1", "kinetic_energy_and_motion": "O 87%"}, {"frequency_cm-1": 899, "symmetry": "B2", "area_percent_of_strongest": "<1", "kinetic_energy_and_motion": "O 88%"}, {"frequency_cm-1": 914, "symmetry": "B1", "area_percent_of_strongest": "<1", "kinetic_energy_and_motion": "O 88%"}, {"frequency_cm-1": 925, "symmetry": "A", "area_percent_of_strongest": 4, "kinetic_energy_and_motion": "O 71%, S 28%; stretches S–O"}, {"frequency_cm-1": 928, "symmetry": "B1", "area_percent_of_strongest": "<1", "kinetic_energy_and_motion": "O 67%, S 30%; stretches S–O"}, {"frequency_cm-1": 931, "symmetry": "B3", "area_percent_of_strongest": "<1", "kinetic_energy_and_motion": "O 63%, S 36%; stretches S–O"}, {"frequency_cm-1": 932, "symmetry": "B2", "area_percent_of_strongest": "<1", "kinetic_energy_and_motion": "O 62%, S 36%; stretches S–O"}, {"frequency_cm-1": 945, "symmetry": "A", "area_percent_of_strongest": 2, "kinetic_energy_and_motion": "O 78%, S 21%; stretches S–O"}, {"frequency_cm-1": 950, "symmetry": "B3", "area_percent_of_strongest": "<1", "kinetic_energy_and_motion": "O 88%; stretches S–O"}, {"frequency_cm-1": 956, "symmetry": "B1", "area_percent_of_strongest": "<1", "kinetic_energy_and_motion": "O 82%; stretches S–O"}, {"frequency_cm-1": 959, "symmetry": "B2", "area_percent_of_strongest": "<1", "kinetic_energy_and_motion": "O 87%; stretches S–O"}, {"frequency_cm-1": 1028, "symmetry": "B1", "area_percent_of_strongest": "<1", "kinetic_energy_and_motion": "O 78%, V 22%"}, {"frequency_cm-1": 1034, "symmetry": "B3", "area_percent_of_strongest": "<1", "kinetic_energy_and_motion": "O 75%, V 24%"}, {"frequency_cm-1": 1034, "symmetry": "A", "area_percent_of_strongest": 15, "kinetic_energy_and_motion": "O 75%, V 24%"}, {"frequency_cm-1": 1042, "symmetry": "B2", "area_percent_of_strongest": "<1", "kinetic_energy_and_motion": "O 79%, V 21%"}, {"frequency_cm-1": 1167, "symmetry": "A", "area_percent_of_strongest": 5, "kinetic_energy_and_motion": "O 65%, S 35%; stretches S–O"}, {"frequency_cm-1": 1173, "symmetry": "B2", "area_percent_of_strongest": "<1", "kinetic_energy_and_motion": "O 64%, S 35%; stretches S–O"}, {"frequency_cm-1": 1185, "symmetry": "B1", "area_percent_of_strongest": "<1", "kinetic_energy_and_motion": "O 64%, S 35%; stretches S–O"}, {"frequency_cm-1": 1220, "symmetry": "B3", "area_percent_of_strongest": "<1", "kinetic_energy_and_motion": "O 61%, S 39%; stretches S–O"}, {"frequency_cm-1": 1273, "symmetry": "B2", "area_percent_of_strongest": "<1", "kinetic_energy_and_motion": "O 56%, S 44%; stretches S–O"}, {"frequency_cm-1": 1277, "symmetry": "A", "area_percent_of_strongest": "<1", "kinetic_energy_and_motion": "O 56%, S 44%; stretches S–O"}, {"frequency_cm-1": 1291, "symmetry": "B1", "area_percent_of_strongest": "<1", "kinetic_energy_and_motion": "O 55%, S 45%; stretches S–O"}, {"frequency_cm-1": 1311, "symmetry": "B3", "area_percent_of_strongest": "<1", "kinetic_energy_and_motion": "O 55%, S 45%; stretches S–O"}], "optical_modes_by_where_symmetry_allows_them": {"Raman": "27A", "Raman and infrared": "26B1 + 26B2 + 26B3"}, "mean_electronic_permittivity": 3.11}, "ground_state": {"method": "r²SCAN", "program": "dft", "energy_above_hull_meV_per_atom": 0, "magnetic_order": "none"}, "notes_on_the_results": {"notes": ["Its lines under 50 cm⁻¹ aren't counted among the strongest, in the shares or in the efficiencies. They lie close to the laser's own line, and their areas go nearly as the inverse square of an unsure frequency. As calculated, and in percent of the strongest line above 50 cm⁻¹, those areas are 1 at 28, 17 at 31, 6 at 40 and 2 at 48 cm⁻¹.", "The line at 580 cm⁻¹ is 100% as strong as the strongest, so a small error could make them change places.", "In the vibration at 209 cm⁻¹, with the largest move of an atom taken as 0.1 Å, the first-order changes of length include −0.03 to +0.03 Å for V–O (1.59 to 1.80 Å long, and changing most at 1.80) and −0.03 to +0.03 Å for Rb–O (2.86 to 3.33 Å long, and changing most at 2.99).", "For the three strongest lines above 50 cm⁻¹, the sites with at least 15% of the kinetic energy are: O4 (40%) and V (35%) in the A line at 209 cm⁻¹; O4 (59%) and V (24%) in the A line at 580 cm⁻¹; O4 (26%), O1 (22%) and O6 (19%) in the A line at 163 cm⁻¹. An element's sites are numbered in the structure's order.", "With a least direct gap of only 1.96 eV in r²SCAN, the Raman strengths are rough, and in our test a gap of 1.2 eV gave ZnO the wrong strongest line. They grow fast as a gap narrows, so any error in the gap shows in them, and a laser of 2.33 eV that is near the real gap, or above it, gives other strengths, by resonance."]}, "run_times": {"this_property": ["r²SCAN DFPT Γ-point phonons, permittivity and Born charges with their ground state (36 atoms, 45 k-points, further k-points of its own for the field's response): 6.4 min on 16 vCPUs (Intel Xeon).", "r²SCAN DFPT Raman tensors and χ⁽²⁾ with their ground state (36 atoms, 36 k-points, 112-point k-mesh for the density and further k-points of its own for the field's response): 17 min on 16 vCPUs (Intel Xeon).", "Together these used 6.3 vCPU-hours."]}}